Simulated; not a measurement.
{"series": "Ru(Me-amd)* (Me-amd is N,N'-dimethylacetamidinate, C4H9N2), on the clean faces of conductors", "what_changes": "the face", "about": "These values are gathered from the members' own records, and the series may have further members that aren't given here. A pair of members is compared in the methods that have both. The methods disagree on it if two put it in opposite orders, each by more than any stated margin, and it's otherwise too close to tell if one is within that margin. Signs are counted likewise. A percentage is null where the mean size is within the margin. Agreement between methods doesn't show that they're right.", "quantities": [{"quantity": "the energy of Ru(solid) + 4 CH4(g) + 2 NH3(g) → Ru(Me-amd)* + 6.5 H2(g), in eV", "methods_and_checks": ["Plane-wave PAW DFT. rev-vdW-DF2 made the structures and vibrations, from starts that learned potentials proposed, and r²SCAN+rVV10, optB88-vdW and RPBE are single points on those structures. optB88-vdW is close kin to rev-vdW-DF2, so their agreement shows little, and RPBE has no dispersion, so it binds large fragments too weakly. A star marks what is adsorbed. Each fragment is alone in its cell on a clean face, where a film that grows is crowded and rough. Energies are electronic, with no zero-point energy unless they say so. Against 9 binding energies of H, O and small molecules on Ru, Rh and Ir, derived from measurements, the mean absolute error was 0.33 eV (29% of the mean size) in rev-vdW-DF2, 0.49 (43%) in r²SCAN+rVV10, 0.33 (29%) in optB88-vdW and 0.29 (25%) in RPBE. In rev-vdW-DF2, all of them were too strong. RPBE's error is mostly that of NH₃ and two alkanes, which it binds too weakly or not at all. In rev-vdW-DF2, 7 differences between them of over 0.2 eV (0.61 on average) were 25% off, and 100% had the right sign. So rev-vdW-DF2 missed our pass mark (0.2 eV and 25%, with differences under 50% off and 85% right in sign). Trends between faces are barely tested. No measured case had a halogen, a precursor or a large ligand, or was on Mo or a compound. In all 26 whole reactions that were checked against tabulated enthalpies (of metal halides, carbonyls and RuO₄), all four methods put the way from the gaseous precursor to the film too far uphill, by a mean 1.6 to 1.9 eV a molecule (47% to 57% of the mean size). Their spread doesn't show this error, and how it's shared among the steps is unknown."], "members": [{"member": "CsCl-type RuSi(110)", "rev-vdW-DF2": 4.72, "r²SCAN+rVV10": 5.16, "optB88-vdW": 4.53, "RPBE": 6.4}, {"member": "Ru(0001)", "rev-vdW-DF2": 4.09, "r²SCAN+rVV10": 4.46, "optB88-vdW": 3.93, "RPBE": 6.34}, {"member": "Ru(10-11)", "rev-vdW-DF2": 3.16, "r²SCAN+rVV10": 3.49, "optB88-vdW": 3.09, "RPBE": 5.7}, {"member": "Ru(10-15)", "rev-vdW-DF2": 2.5, "r²SCAN+rVV10": 2.82, "optB88-vdW": 2.37, "RPBE": 4.56}, {"member": "RuAl(100)", "rev-vdW-DF2": 4.45, "r²SCAN+rVV10": 5.15, "optB88-vdW": 4.17, "RPBE": 6.08}, {"member": "RuAl(110)", "rev-vdW-DF2": 4.19, "r²SCAN+rVV10": 4.64, "optB88-vdW": 4.01, "RPBE": 5.68}], "agreement": {"margin": 0.05, "all methods but RPBE": {"on_each_member's_sign": {"agree": 6, "disagree": 0}, "on_each_pair's_order": {"agree": 14, "disagree": 0, "too_close_to_tell": 1}}, "all methods": {"on_each_member's_sign": {"agree": 6, "disagree": 0}, "on_each_pair's_order": {"agree": 11, "disagree": 2, "too_close_to_tell": 2}}, "r²SCAN+rVV10 against rev-vdW-DF2": {"on_each_member's_sign": {"agree": 6, "disagree": 0}, "on_each_pair's_order": {"agree": 14, "disagree": 0, "too_close_to_tell": 1}, "mean_difference": 0.435, "mean_absolute_difference_as_percent_of_the_mean_size": 11.3, "mean_absolute_difference_in_changes_between_members_as_percent_of_their_mean_size": 15.5}, "optB88-vdW against rev-vdW-DF2": {"on_each_member's_sign": {"agree": 6, "disagree": 0}, "on_each_pair's_order": {"agree": 15, "disagree": 0}, "mean_difference": -0.168, "mean_absolute_difference_as_percent_of_the_mean_size": 4.4, "mean_absolute_difference_in_changes_between_members_as_percent_of_their_mean_size": 8.3}, "RPBE against rev-vdW-DF2": {"on_each_member's_sign": {"agree": 6, "disagree": 0}, "on_each_pair's_order": {"agree": 12, "disagree": 2, "too_close_to_tell": 1}, "mean_difference": 1.94, "mean_absolute_difference_as_percent_of_the_mean_size": 50.4, "mean_absolute_difference_in_changes_between_members_as_percent_of_their_mean_size": 49.7}}}]}